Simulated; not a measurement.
{"formula": "Rb2MnSeS2", "space_group": "C2/m", "property": "electric field gradients and quadrupole couplings", "method": {"name": "r²SCAN+rVV10", "program": "dft", "known_error": "In our tests on 74 crystals, none a known magnet or with a U, 83 quadrupole couplings lay typically 10% from the measured ones, but small ones can be far off, and in four salts with nearly degenerate d orbitals Fe's Mössbauer splittings were mostly 1.6 to 3 times too large."}, "notes": ["The gradients are for atoms at rest. Vzz is the tensor's principal value of largest size. A coupling is the size of eQVzz/h, for the isotope's tabulated quadrupole moment Q (Stone, IAEA, INDC(NDS)-0833, 2021). A site's number counts its element's sites in the structure's order.", "The gradients are those of the magnetic state, whose order, uneven filling of the orbitals or slight distortion can give a site a gradient or an asymmetry that the structure's symmetry forbids. Where it makes a site's atoms differ, the largest is given. An NQR line leaves out the hyperfine field of that order, which would split it.", "The remaining notes are on the crystal's structure and ground state.", "Without a U, the gap in r²SCAN+rVV10 of a compound with moments on an open d shell can be several times too narrow.", "r²SCAN+rVV10 can choose the wrong magnetic order, or give one to a crystal that really has none."], "caution": "Some of these results are doubtful; see the notes after them.", "structure": {"cell": {"a": 12.809, "b": 6.846, "c": 9.405, "beta": 119.84}, "sites": [["Rb", "4i", 0.0816, 0, 0.3612], ["Rb", "4i", 0.299, 0, 0.1685], ["Mn", "4i", 0.3922, 0, 0.8336], ["Se", "4i", 0.388, 0, 0.5896], ["S", "4g", 0, 0.2613, 0], ["S", "4i", 0.2065, 0, 0.7643]], "relaxed_in": "r²SCAN+rVV10", "starting_structure": "a calculated one from the Open Quantum Materials Database"}, "values": {"sites": {"Rb1": {"Vzz_1e21_V_per_m2": 4.42, "asymmetry": 0.09, "isotope": "87Rb", "quadrupole_coupling_size_MHz": 14.3, "highest_NQR_line_MHz": 7.15}, "Rb2": {"Vzz_1e21_V_per_m2": 2.99, "asymmetry": 0.65, "isotope": "87Rb", "quadrupole_coupling_size_MHz": 9.67, "highest_NQR_line_MHz": 5.16}, "Mn": {"Vzz_1e21_V_per_m2": -2.78, "asymmetry": 0.05, "Vzz_axis": "at 28° to its shortest bond (to S)", "isotope": "55Mn", "quadrupole_coupling_size_MHz": 22.1, "highest_NQR_line_MHz": 6.64}, "Se": {"Vzz_1e21_V_per_m2": 19.7, "asymmetry": 0.79}, "S1": {"Vzz_1e21_V_per_m2": -5.39, "asymmetry": 0.39, "isotope": "33S", "quadrupole_coupling_size_MHz": 9.05, "highest_NQR_line_MHz": 4.64}, "S2": {"Vzz_1e21_V_per_m2": -7.14, "asymmetry": 0.92, "isotope": "33S", "quadrupole_coupling_size_MHz": 12.0, "highest_NQR_line_MHz": 6.79}}}, "ground_state": {"method": "r²SCAN+rVV10", "program": "dft", "energy_above_hull_meV_per_atom": 98, "magnetic_order": "antiferromagnetic"}, "notes_on_the_results": {"notes": ["By Löwdin's projections, Mn's d orbitals hold 5.56 electrons, and dxy + dx²−y² − (dxz + dyz)/2 − dz² is −0.16, with z along the axis of Vzz. These counts move charge from anions to cations, so they compare only between sites with like neighbours, and to about 0.03 electron. A positive imbalance makes Vzz more positive, but uneven p orbitals, which aren't counted, often outweigh it.", "Where the asymmetry is near 1, Vzz's sign and axis say little."]}, "run_times": {"this_property": ["r²SCAN+rVV10 single point with electric field gradients (24 atoms, 72 k-points, spin-polarised): 95 s on 16 vCPUs (Intel Xeon).", "r²SCAN+rVV10 single point (24 atoms, 72 k-points, spin-polarised): 1.7 min on 16 vCPUs (Intel Xeon).", "Together these used 52 vCPU-minutes."]}}